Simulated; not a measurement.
{"formula": "Ti5AlSb2", "space_group": "I4/mcm", "property": "surface energy and work function", "of": {"face": "(1 1 0)", "terminations": ["2 Ti, with Sb at 0.89 Å beneath it as cut", "Ti2Sb2, with 2 Ti at 1.52 Å beneath it as cut"]}, "method": {"name": "r²SCAN on a slab", "program": "dft", "known_error": "In our r²SCAN tests, work functions were 0.2 eV too low on average and up to 0.7 (37 faces of 16 crystals), and five elements' mean surface energies within 21% of measurement; compounds' are untested."}, "notes": ["The surface stress is rough: in our test on one face of a metal, it went from 0.8 to 1.9 N/m with the mesh and the thickness.", "The cut breaks 26.0 Ti–Sb (2.74 to 3.03 Å) and 26.0 Ti–Ti (3.05 to 3.32 Å) bonds per nm², for the two new faces together.", "The slab's two sides differ, so its energy and stress are their means, and any pair of numbers is in the order of the terminations.", "The slab is bare and stoichiometric. A learned potential (PET-OMat) chose its cut and starting positions, from which r²SCAN relaxed it, with its middle held. A reconstruction may have been missed, and no other thickness was tried.", "The values leave out spin–orbit coupling."], "values": {"mean_surface_energy_J_per_m2": 1.7, "work_function_eV": [3.8, 3.97], "mean_tensile_surface_stress_averaged_over_directions_N_per_m": 2.0, "outer_atoms_move_out_from_slab_middle_A": [{"Ti": -0.14}, {"Ti": -0.21, "Sb": 0.09}]}, "structure": {"cell": {"a": 10.457, "c": 5.208}, "sites": [["Ti", "4b", 0, 0.5, 0.25], ["Ti", "16k", 0.0758, 0.2182, 0], ["Al", "4a", 0, 0, 0.25], ["Sb", "8h", 0.1633, 0.6633, 0]], "relaxed_in": "r²SCAN", "starting_structure": "a calculated one from the Materials Cloud three-dimensional crystals database, as copied in the data set Massive Atomic Diversity", "slab": {"atoms": 32, "thickness_A": 14.8, "surface_cell": {"a": 5.21, "b": 7.84, "gamma": 70.6}}}, "ground_state": {"method": "r²SCAN", "program": "dft", "energy_above_hull_meV_per_atom": 0, "magnetic_order": "none"}, "run_times": {"this_property": ["The learned potential PET-OMat, first guess at the structure, which DFT may not use (16 atoms): 13 s on 4 vCPUs (AMD EPYC).", "The learned potential PET-OMat, screening and relaxations of candidate slabs, 3 runs (at most 112 atoms): from 73 s (1 face) to 3.2 min (12 faces) on 16 vCPUs (AMD EPYC), summing to 6.2 min.", "r²SCAN relaxation in a fixed cell, 2 runs (32 atoms, cell with vacuum, 5 steps): 63 s (28 k-points) and 2.0 min (49 k-points) on 4 vCPUs (Intel Xeon 6975P-C).", "r²SCAN relaxation in a fixed cell (48 atoms, 25 k-points, cell with vacuum, 6 steps): 73 s on 16 vCPUs (AMD EPYC).", "r²SCAN single point, 3 runs (cell with vacuum): from 43 s (32 atoms, 66 k-points) to 79 s (48 atoms, 49 k-points) on 16 vCPUs (AMD EPYC), summing to 2.8 min.", "r²SCAN single point, 3 runs (16 atoms): from 95 s (686 k-points) to 3.7 min (858 k-points) on 4 vCPUs (AMD EPYC), summing to 8.1 min.", "Together these used 3.5 vCPU-hours.", "These runs were for 3 cuts of its faces together."]}}